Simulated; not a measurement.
{"formula": "Ta3Te2", "space_group": "I4/mmm", "property": "optical response and colour of a metal", "method": {"name": "r²SCAN+rVV10", "program": "dft", "known_error": "In our tests on 21 metals, its reflectance near 633 nm missed the measured one by 4 percentage points in the median, but by 19 to 28 in copper, TiN and AuAl₂, and in an earlier test by 38 in VN."}, "notes": ["The spectrum is that of independent particles, without local fields or spin–orbit coupling. The free electrons' damping isn't calculated, but taken as 0.1 eV. The transitions between bands are smeared by 0.1 eV, and their lifetimes, which would smooth peaks and dips, are left out.", "A reflectance is a flat surface's at normal incidence, and the colour is that of its mirror reflection in daylight. They and ε are means over polarisations. The film is free-standing and has that mean ε, and the sunlight is AM1.5G. The sphere is far smaller than the wavelength, and a value for a range is a mean over photon energy.", "Local fields would change ε most for light polarised perpendicular to its layers.", "The lowest plasmon is taken as the first energy at which ε₁ rises through zero with an ε₂ under 2, or under 5 if that zero is sharp. The strongest peak of energy loss can lie far higher. Over 8 eV ε₁ often grazes zero, so the plasmon can be many eV wide, and another zero could have counted. Its energy hasn't been tested against measurement."], "structure": {"cell": {"a": 3.475, "c": 18.498}, "sites": [["Ta", "2a", 0, 0, 0], ["Ta", "4e", 0, 0, 0.4196], ["Te", "4e", 0, 0, 0.1625]], "relaxed_in": "r²SCAN+rVV10", "starting_structure": "a calculated one from the Alexandria database"}, "values": {"unscreened_plasma_energy_of_free_electrons_eV": 4.25, "least_unscreened_plasma_energy_over_polarisations_eV": 1.76, "polarisation_of_plasmon_and_onset": "across c", "lowest_plasmon_eV": 20.37, "interband_onset_eV": null, "reflectance_percent": {"450 nm": 44, "550 nm": 47, "633 nm": 49, "650 nm": 51}, "permittivity_at_633_nm": {"ε1": 3.7, "ε2": 17}, "interband_ε2": {"0.5 eV": 21, "0.75 eV": 18, "1 eV": 18, "1.25 eV": 21, "1.5 eV": 20, "2 eV": 16, "3 eV": 13, "5 eV": 13}, "colour_CIELAB": {"L*": 74, "a*": 0, "b*": 3, "C*": 3}, "sunlight_absorbed_by_an_opaque_piece_percent": 49, "daylight_through_a_10_nm_film_percent": 28, "width_of_hyperbolic_range_eV": 0.27, "absorption_of_a_small_sphere_in_water_um2_per_um3": {"400 to 700 nm": 13, "700 to 1350 nm": 4.9}, "mean_interband_ε2_from_800_to_2500_nm": 19}, "ground_state": {"method": "r²SCAN+rVV10", "program": "dft", "energy_above_hull_meV_per_atom": 16, "magnetic_order": "none"}, "notes_on_the_results": {"notes": ["The free electrons' plasma energy is 4.25 eV (5.0 across c and 1.8 along c). The plasmon is given for light polarised across c, where the crystal conducts best. That polarisation's ε₁ first rises through zero at 0.98 eV, but with an ε₂ of 22 that is too damped to count as a plasmon. The lowest zero that is sharp, or has little loss, is the plasmon at 20.37 eV.", "Up to 8 eV, the mean ε₂ of the transitions between bands has local peaks of 22 at 1.6 eV and 15 at 4.8 eV. For light polarised across c, the ε₂ of the transitions between bands is already over 1 at 0.3 eV, the lowest energy that is looked at, so no onset is given. A clear window, in which it stays under 1 just above the plasmon, is looked for only where the plasmon lies under 5 eV.", "At 633 nm, by axis, ε is −0.73 + 19i across c and 13 + 13i along c. Depending on the polarisation, it reflects 53% across c and 42% along c, a contrast of 12 points by the unrounded values.", "The absorption of a small sphere of it in water has no strong, clear peak between 0.5 and 5 eV, but rises to 38 μm² per μm³ by 5 eV. The sphere's plasmon needs ε₁ near −3.5 and a small ε₂.", "From 0.45 eV to 0.72 eV the crystal is hyperbolic: ε₁ is negative for one polarisation and positive for another, and in both larger in size than ε₂. The loss matters least at 0.56 eV, where ε is −57 + 36i across c and 20 + 15i along c. Its lower end is set by the positive ε₁, and just beyond it ε is 14 + 14i along c. Its upper end is set by the negative ε₁, and just beyond it ε is −22 + 23i across c."]}, "run_times": {"this_property": ["r²SCAN+rVV10 single point with independent-particle optics (5 atoms, 675 k-points, 48 empty bands): 4.8 min on 4 vCPUs (AMD EPYC)."]}}